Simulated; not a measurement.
{"material": "amorphous Si₇₇N₂₃ at 2.402 g/cm³", "nominal_atomic_percent": {"N": 23.0, "Si": 77.0}, "how_its_cells_were_made": "Learned potentials (NEPs) cooled 6 melts of about 100 atoms (starting temperature 2800 to 3200 K) at 4.9 to 5.5 K/ps, at the stated density. Of several coolings of each, the amorphous one of lowest energy was annealed by the learned potential PET-MAD. The amorphous ones were 5 from NEP89 and 1 from the NEP fitted to PBEsol. VASP, in r²SCAN+rVV10 without spin, then relaxed each glass's atoms at 0 K. Springs hindered gas molecules from forming while it was hot. The density is an input. So fast a quench leaves far more dangling bonds than a real film has, and the composition may really crystallise or unmix.", "cell": "Number 2 of 6. One cell's values scatter about the glass's.", "atoms_in_the_cell": {"N": 24, "Si": 79}, "structure": {"method": "A learned potential's quench, last relaxed in r²SCAN+rVV10 by our DFT code.", "cubic_cell_side_angstrom": 12.088, "positions_angstrom": {"N": [[11.11, 8.01, 7.26], [4.81, 0.12, 10.31], [1.05, 11.09, 6.58], [4.27, 4.43, 0.15], [4.3, 11.74, 0.86], [7.99, 11.65, 6.69], [0.71, 6.79, 9.11], [3.94, 8.92, 0.81], [2.62, 10.81, 2.85], [6.12, 0.02, 2.82], [7.55, 11.16, 9.53], [6.99, 12.04, 0.03], [3.1, 1.87, 11.98], [2.75, 8.73, 10.19], [3.52, 3.15, 2.49], [3.06, 10.97, 8.35], [5.51, 11.82, 7.69], [10.47, 10.72, 7.32], [2.74, 6.6, 11.24], [3.6, 11.66, 5.56], [2.2, 11.41, 10.91], [0.67, 9.67, 8.87], [1.83, 5.58, 1.46], [5.68, 2.11, 1.01]], "Si": [[7.3, 7.55, 5.15], [0.22, 2.86, 2.7], [0.21, 5.2, 2.1], [11.89, 2.21, 10.72], [3.81, 4.52, 3.56], [11.79, 8.2, 8.86], [5.18, 8.1, 4.43], [5.71, 4.98, 11.44], [0.62, 11.96, 5.17], [8.9, 1.8, 2.37], [10.09, 12.05, 1.57], [8.37, 10.97, 0.38], [3.55, 0.22, 11.53], [1.19, 9.8, 2.92], [2.12, 2.89, 10.89], [1.72, 7.85, 4.2], [7.25, 1.02, 3.71], [11.04, 6.44, 6.44], [8.75, 5.81, 6.1], [2.37, 7.12, 9.61], [4.18, 0.16, 8.71], [3.49, 6.44, 7.67], [3.29, 8.23, 5.96], [10.28, 2.78, 3.96], [8.87, 3.48, 5.84], [5.57, 5.87, 8.6], [2.74, 10.58, 6.68], [7.71, 6.61, 8.04], [9.6, 0.1, 6.9], [6.11, 7.13, 10.76], [2.82, 6.39, 2.69], [5.51, 8.09, 0.74], [9.15, 10.79, 10.28], [10.56, 8.33, 0.59], [10.05, 8.6, 10.4], [8.5, 7.88, 3.17], [6.82, 3.13, 4.68], [8.42, 6.94, 10.21], [0.63, 9.19, 0.7], [10.35, 8.75, 4.23], [9.99, 9.17, 6.61], [7.65, 3.69, 11.23], [10.41, 5.95, 0.9], [7.17, 11.4, 5.15], [9.08, 5.65, 2.9], [4.14, 2.83, 0.9], [11.08, 10.82, 3.4], [0.64, 11.4, 11.78], [6.85, 4.73, 2.88], [2.28, 4.36, 7.44], [11.76, 6.72, 4.16], [2.17, 10.21, 9.6], [5.94, 10.29, 3.22], [5.16, 6.58, 2.58], [7.0, 10.92, 7.91], [2.69, 12.05, 4.08], [5.19, 0.24, 6.03], [7.18, 3.02, 1.27], [11.28, 0.03, 9.98], [7.38, 9.23, 1.66], [7.29, 2.27, 9.42], [9.51, 5.04, 11.0], [5.16, 2.64, 6.21], [5.8, 0.41, 1.21], [2.66, 8.29, 11.88], [2.41, 2.24, 3.52], [9.28, 2.35, 7.99], [11.9, 1.28, 0.82], [7.68, 8.76, 7.13], [2.6, 5.1, 12.05], [3.11, 3.45, 5.47], [10.77, 3.82, 9.38], [4.01, 10.37, 1.87], [3.3, 2.63, 8.83], [12.05, 10.98, 7.98], [5.48, 3.45, 8.47], [6.58, 0.23, 10.45], [10.62, 0.65, 4.88], [0.19, 5.33, 8.19]]}}, "density": {"method": "It's an input.", "g_per_cm3": 2.4}, "pressure": {"method": "The static pressure at that density, in r²SCAN+rVV10 by our DFT code.", "known_error": "It was within 1.5 GPa of VASP's in 19 films. It depends on the quench, and isn't a prediction of a deposited film's stress.", "gpa": -1.9}, "thermal_conductivity": {"method": "Calculated by the harmonic theory of Allen and Feldman, in r²SCAN+rVV10 without spin, by our plane-wave PAW DFT code. That relaxed the cell's atoms again at its volume, to 0.003 eV/Å, and found its force constants by perturbation theory, at 500 eV and the k-point (¼, ¼, ¼). They were interpolated to 4×4×4 wavevectors. The long-ranged forces of the Born charges are left out in this cell, where the filled and empty levels at that k-point, which may be a defect's, lie within 0.5 eV, and the levels there are smeared by 0.05 eV. A mode's diffusivity sums its couplings to the others by the heat flux, and we gave that sum's delta function a Gaussian's standard deviation of 1.2 meV, which is four spacings of the lower half of the modes. The modes have Bose–Einstein statistics, and the structure is frozen at every temperature. Anharmonicity, the long free paths of sound waves, any electrons' heat and a film's interfaces are left out.", "known_error": "It failed its check, and can read far too low. For 17 films of silicon nitride, silicon and carbon at room temperature, it gave a median 0.7 of the measured value, and 0.4 to 1.0 for eight in ten. It told them apart no better than one constant does. Hydrogenated silicon came out at a third of the measured value, and a bulk diamond-like carbon at under a tenth. Three carbon films read 0.8 to 1.5 at room temperature, and 0.4 to 0.9 at 100 K.", "cautions": ["Some of these results are doubtful; see the notes after them."], "at_300_k_w_per_m_k": 0.777, "along_x_y_and_z_at_300_k_w_per_m_k": [0.813, 0.71, 0.808], "by_temperature_w_per_m_k": {"100 K": 0.424, "150 K": 0.584, "200 K": 0.68, "250 K": 0.739, "300 K": 0.777, "400 K": 0.82, "500 K": 0.842, "600 K": 0.855}, "notes_on_the_results": {"cautions": ["In this cell, halving or doubling the Gaussian changes the value at 100 K by 14%."]}}, "run_times": ["r²SCAN+rVV10 relaxation, perturbation theory and Allen–Feldman sums in our DFT code (103 atoms): 693 s on 16 vCPUs (AMD EPYC)."]}